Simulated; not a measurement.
{"formula": "C4H9NO4S", "space_group": "Pc", "property": "refractive index and optical absorption", "method": {"name": "r²SCAN+rVV10 by independent particles, moved to HSE06's gap, without excitons, local fields, phonons or spin–orbit coupling", "program": "dft", "known_error": "In our tests on three crystals of molecules or rare-gas atoms the refractive index was 6 to 9% too high, partly because their relaxed cells are denser than the measured ones."}, "notes": ["Local fields, which are strong in a molecule or a molecular ion, would lower the index most along its bonds, and can halve the birefringence, though they hardly changed a carbonate's.", "The onsets rest on HSE06's gap, which is too narrow in such crystals, and leave out excitons, which lower a real edge and so take back much of that error, or reverse it. In our two tests, that gap lay 0.3 and 0.4 eV above the measured edge of absorption.", "Coordinates of k are in the reciprocal axes of the conventional cell.", "The remaining notes are on the crystal's structure and ground state.", "In a crystal of molecules, the gap in r²SCAN+rVV10 was typically 35 to 45% narrower than by G₀W₀ in our tests."], "caution": "Some of these results are doubtful; see the notes after them.", "structure": {"cell": {"a": 6.781, "b": 4.778, "c": 12.152, "beta": 117.74}, "sites": [["C", "2a", 0, 0.0154, 0], ["C", "2a", 0.1924, 0.1767, 0.5185], ["C", "2a", 0.6147, 0.1656, 0.2205], ["C", "2a", 0.8113, 0.0177, 0.7419], ["H", "2a", 0.0575, 0.1479, 0.0826], ["H", "2a", 0.2977, 0.3577, 0.7655], ["H", "2a", 0.3454, 0.1835, 0.8967], ["H", "2a", 0.3687, 0.4611, 0.3983], ["H", "2a", 0.4361, 0.4712, 0.1199], ["H", "2a", 0.5527, 0.3327, 0.8787], ["H", "2a", 0.7605, 0.1486, 0.6592], ["H", "2a", 0.8617, 0.1121, 0.494], ["H", "2a", 0.9502, 0.1128, 0.2507], ["O", "2a", 0.2317, 0.37, 0.5978], ["O", "2a", 0.2991, 0.1406, 0.4591], ["O", "2a", 0.5019, 0.1363, 0.2737], ["O", "2a", 0.579, 0.3591, 0.136], ["N", "2a", 0.3898, 0.3545, 0.8608], ["S", "2a", 0.9029, 0.2555, 0.871]], "relaxed_in": "r²SCAN+rVV10", "starting_structure": "a measured one from the Crystallography Open Database"}, "values": {"refractive_index_at_long_wavelengths": 1.63, "electronic_permittivity": 2.66, "refractive_index_at_589_nm": 1.65, "refractive_index_at_589_nm_by_polarisation": {"at 41° from a": 1.6, "along b": 1.63, "at 14° from c": 1.71}, "birefringence_at_long_wavelengths": 0.108, "birefringence_at_589_nm": 0.114, "abbe_number": 53, "onset_of_direct_absorption_at_1_per_μm_eV": 5.9, "onset_above_band_gap_eV": 0.45, "onset_of_direct_absorption_at_10_per_μm_eV": 7.22, "direct_absorption_at_589_nm_per_μm": 0, "efficiency_of_an_ideal_solar_cell_0.5_μm_thick_by_direct_absorption_percent": 0.0}, "ground_state": {"method": "r²SCAN+rVV10", "program": "dft", "energy_above_hull_meV_per_atom": 98, "magnetic_order": "none"}, "notes_on_the_results": {"notes": ["Every transition is moved up by 1.09 eV, which makes the least direct gap 5.65 eV, as in HSE06. The band gap in HSE06 is 5.45 eV, and without phonons nothing is absorbed between the two.", "The transition across r²SCAN+rVV10's least direct gap, at a point near k = (0, 0.16, 0), is forbidden or nearly so: its Kane energy 2|p|²/m is under 0.01 eV. The first transition at that point whose mean Kane energy is 1 eV or more lies 2.33 eV higher.", "Some polarisation reaches 1 per μm at 5.82 eV, but from 6.20 to 6.39 eV none does, and only at 6.43 eV do they all. The first polarisation lies at 4° from a and the last perpendicular to the bc plane, 30° apart. In between, the strongest absorption falls back to 0.39 per μm, at 6.26 eV.", "Up to 13 eV, the mean ε₂, smoothed by 0.1 eV, has peaks of 3.5 at 8.0 eV, 3.0 at 9.9 eV and 2.7 at 11.2 eV.", "A weaker band lies below the main absorption, and the onset at 1 per μm may be either's.", "The remaining notes are on the crystal's structure and ground state.", "Its volume ends 5% smaller than in the measured structure from which it began. The calculation leaves out thermal and zero-point expansion."]}, "run_times": {"this_property": ["HSE06 single point with band energies (38 atoms, 18 k-points, bands at 8 k-points): 29 s on 16 vCPUs (AMD EPYC).", "r²SCAN+rVV10 single point with independent-particle optics (38 atoms, 48 k-points, 24-point k-mesh for the optics, 148 bands, k·p interpolation between the k-points): 18 s on 16 vCPUs (AMD EPYC).", "r²SCAN+rVV10 single point with independent-particle optics (38 atoms, 48 k-points, 1 k-point for the optics, 61 empty bands): 23 s on 16 vCPUs (AMD EPYC).", "Together these used 19 vCPU-minutes."]}}